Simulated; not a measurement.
{"formula": "BaCuTeF", "space_group": "P4/nmm", "property": "vacancy", "of": {"defect": "Cu vacancy", "charge": 0}, "method": {"name": "r²SCAN supercell, relaxed in a fixed cell", "program": "dft", "known_error": "In 25 pure metals the vacancy's energy was 0.3 eV from the measured one on average and up to 1.1 eV off, and five vacancies other than O's in compounds with a gap were 0.2 to 1.1 eV too low; no alloy or metallic compound was checked, and of magnetic compounds only two oxides, whose O vacancies were 0.3 and 0.9 eV too high."}, "notes": ["It is in a supercell of 64 atoms that repeats every 12.5 Å.", "This functional tends to spread holes that may really be localised, with a distortion and a deep level, and no starting structure was made to localise a single one.", "Only the neutral defect was calculated, though in a crystal with a gap a charged one may cost less.", "The values leave out spin–orbit coupling.", "The remaining notes are on the crystal's structure and ground state.", "r²SCAN puts Cu's and Ag's filled d levels too high, so such a compound's gap is typically 0.6 to 1.1 eV too narrow, and can close.", "With spin–orbit coupling a gap in r²SCAN is usually too narrow, so it needn't be nearer the real one than the gap without."], "caution": "Some of these results are doubtful; see the notes after them.", "values": {"formation_energy_with_its_atom_put_in_its_element_eV": -0.09, "the_same_with_no_atom_moved_eV": -0.02, "element_as": "fcc Cu (space group Fm-3m)", "change_of_net_moment_muB": null}, "structure": {"origin_choice": 2, "cell": {"a": 4.422, "c": 9.415}, "sites": [["Ba", "2c", 0.25, 0.25, 0.3433], ["Cu", "2a", 0.75, 0.25, 0], ["Te", "2c", 0.25, 0.25, 0.8401], ["F", "2b", 0.75, 0.25, 0.5]], "relaxed_in": "r²SCAN", "starting_structure": "a calculated one from the Materials Project"}, "ground_state": {"method": "r²SCAN", "program": "dft", "energy_above_hull_meV_per_atom": 0, "magnetic_order": "none"}, "notes_on_the_results": {"notes": ["Since its energy is below zero, the perfect crystal would give up some Cu to the element.", "Relaxing moves the nearest atoms: 4 Te by 0.03 Å outwards; 4 Cu by 0.01 Å outwards.", "It has no moment in this cell, where both spins share an odd number of electrons equally, though a lone vacancy would have at least one unpaired. The crystal's gap in r²SCAN is 1.23 eV, and the vacancy leaves 1.0 holes in the valence band or near it.", "A learned potential (PET-OMat) gave DFT its first guess. It finds the crystal itself ready to distort, which may be its own error, so it didn't look for other minima, and one may be lower."]}, "run_times": {"this_property": ["The learned potential PET-OMat, relaxations of a supercell with a vacancy (63 atoms, 1 defect position): 44 s on 16 vCPUs (AMD EPYC).", "r²SCAN relaxation in a fixed cell, 2 runs (9 k-points): 28 s (64 atoms, 4 steps) and 31 s (63 atoms, 5 steps) on 16 vCPUs (AMD EPYC).", "r²SCAN single point, 3 runs (63 atoms): from 30 s (16 k-points) to 49 s (9 k-points, spin-polarised) on 16 vCPUs (AMD EPYC), summing to 2.0 min.", "r²SCAN single point, 2 runs: 7 s (8 atoms, 72 k-points) and 63 s (63 atoms, 9 k-points) on 4 vCPUs (AMD EPYC).", "r²SCAN single point (8 atoms, 128 k-points): 6 s on 4 vCPUs (AMD EPYC).", "Together these used 65 vCPU-minutes.", "Its runs, timed or not, include those on the perfect crystal, but not any shared ones behind its element's energy."]}}